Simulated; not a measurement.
{"formula": "In3I2Cl", "space_group": "I4/mmm", "property": "relaxed structure and formation energy", "method": {"name": "r²SCAN+rVV10", "program": "our DFT code"}, "notes": ["A learned potential took the relaxation's first steps, and DFT finished it. No distortion of lower symmetry was looked for, except any that an order of spins or orbitals brings, so the crystal may be unstable against one.", "The values with spin–orbit coupling rest on a further run, with no atom moved. All the others leave it out. In our tests on six compounds, our DFT code and VASP differed by 0.01 eV per atom on average in the coupling's effect on the formation energy.", "The hull is built from a list of measured and predicted phases of these elements, in the same method. Most of those were relaxed by a learned potential and then loosely by DFT, which in a few left the potential's cell as it was.", "A label such as In1 counts that element's sites, in the structure's order.", "The formation energy is relative to fcc In, solid I₂ and Cl₂ molecules.", "Our list of phases has no other structure of this formula, so none was compared."], "caution": "Some of these results are doubtful; see the notes after them.", "values": {"formation_energy_eV_per_atom": -0.588, "energy_above_hull_meV_per_atom": 97, "cohesive_energy_eV_per_atom": 2.61, "band_gap_eV": 0.99, "gap_is_direct": true, "least_direct_gap_eV": 0.99, "density_g_per_cm3": 4.65, "volume_Å3_per_atom": 37.7, "magnetic_order": "none", "formation_energy_with_spin_orbit_eV_per_atom": -0.574, "band_gap_with_spin_orbit_eV": 0.95, "least_direct_gap_with_spin_orbit_eV": 0.95, "dimensions_of_bonding": 3, "is_polar": false, "nearest_neighbours_Å": {"In–Cl": 3.11, "In–I": 3.38}, "neighbours": {"In1": "4 Cl at 3.36 Å and 2 I at 3.45 Å", "In2": "1 Cl at 3.11 Å and 5 I (4 at 3.38 and 1 at 3.44 Å) [InClI₅ octahedron, angles 84 to 96°]", "I": "6 In (4 at 3.38, 1 at 3.44 and 1 at 3.45 Å)", "Cl": "6 In (2 at 3.11 and 4 at 3.36 Å)"}, "lowest_mixture_of_other_formulas": [{"formula": "InI", "space_group": "Cmcm", "share_of_atoms": 0.667, "formation_energy_eV_per_atom": -0.522, "structure_is_from": "the Materials Project"}, {"formula": "In7Cl9", "space_group": "Pa-3", "share_of_atoms": 0.296, "formation_energy_eV_per_atom": -1.137, "structure_is_from": "the Materials Project"}, {"formula": "In", "share_of_atoms": 0.037}], "energy_above_that_mixture_meV_per_atom": 97}, "structure": {"cell": {"a": 4.755, "c": 20.009}, "sites": [["In", "2a", 0, 0, 0], ["In", "4e", 0, 0, 0.3445], ["I", "4e", 0, 0, 0.1726], ["Cl", "2b", 0, 0, 0.5]], "relaxed_in": "r²SCAN+rVV10", "before_relaxation": {"source": "a calculated one from the Alexandria database", "space_group": "I4/mmm", "cell": {"a": 4.86, "c": 20.39}, "sites": [["In", "2a", 0, 0, 0], ["In", "4e", 0, 0, 0.3437], ["I", "4e", 0, 0, 0.1701], ["Cl", "2b", 0, 0, 0.5]]}}, "notes_on_the_results": {"notes": ["Through its 2 I and 4 Cl, In1 shares edges with 12 In, and corners with 6 In (In–Cl/I–In 180°). Through its 5 I and 1 Cl, In2 shares edges with 12 In, and corners with 6 In (In–Cl/I–In 168 to 180°).", "No moments survive from a start with parallel spins.", "The band gap is direct, at the zone-boundary point k = (0.5, 0, 0.5). Here k is in the reciprocal axes of the conventional cell.", "At its size, the gap in r²SCAN+rVV10 is typically 20 to 40% too narrow, by our tests, and can be under half the real one."], "on_the_method": {"known_error": "On compounds with a large volume per atom in our tests, it missed measured formation enthalpies by 0.06 eV per atom and volumes by 1.7% on average. Its competing phases and elements may have used any of our builds. Put on one zero, their energies agreed within 0.13 meV per atom in nine of ten, but about one magnetic run in fifty ended in another state."}}, "run_times": {"relaxation_and_ground_state": ["The learned potential PET-MAD, first guess at the structure, which DFT may not use (6 atoms): 12 s on 4 vCPUs (Intel Xeon).", "Our DFT code, r²SCAN+rVV10 single point, 2 runs (6 atoms): 8 s (75 k-points, spin-polarised) and 8 s (25 k-points) on 4 vCPUs.", "Our DFT code, r²SCAN+rVV10 relaxation (6 atoms, 75 k-points, 6 steps): 10 s on 4 vCPUs (AMD EPYC).", "Our DFT code, r²SCAN+rVV10 relaxation (6 atoms, 243 k-points, 4 steps): 7 s on 16 vCPUs (Intel Xeon).", "Our DFT code, r²SCAN+rVV10 single point with band energies, 2 runs (6 atoms, 75 k-points): 10 s (bands at 18 k-points) and 16 s (bands at 50 k-points) on 4 vCPUs (Intel Xeon).", "Our DFT code, r²SCAN+rVV10+SOC single point with band energies (6 atoms, 25 k-points, bands at 8 k-points): 7 s on 4 vCPUs (AMD EPYC).", "Together these used 6.6 vCPU-minutes."]}}